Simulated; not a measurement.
{"formula": "Ti4Ga3", "space_group": "P6_3/m", "property": "electric field gradients and quadrupole couplings", "method": {"name": "r²SCAN", "program": "dft", "known_error": "In our tests on 74 crystals, 83 quadrupole couplings of various elements lay typically 10% from the measured ones, and within 25% four times in five, though small ones can be far off."}, "notes": ["The gradients are for atoms at rest. Vzz is the tensor's principal value of largest size. A coupling is the size of eQVzz/h, for the isotope's tabulated quadrupole moment Q (Stone, IAEA, INDC(NDS)-0833, 2021). A site's number counts its element's sites in the structure's order."], "caution": "Some of these results are doubtful; see the notes after them.", "structure": {"cell": {"a": 7.62, "c": 4.449}, "sites": [["Ti", "2c", "1/3", "2/3", 0.25], ["Ti", "6h", 0.0117, 0.2317, 0.25], ["Ga", "6h", 0.4585, 0.3818, 0.25]], "relaxed_in": "r²SCAN", "starting_structure": "a calculated one from the Open Quantum Materials Database"}, "values": {"sites": {"Ti1": {"Vzz_1e21_V_per_m2": 3.48, "asymmetry": 0.0, "isotope": "49Ti", "quadrupole_coupling_size_MHz": 20.8, "highest_NQR_line_MHz": 4.46}, "Ti2": {"Vzz_1e21_V_per_m2": -2.5, "asymmetry": 0.14, "isotope": "49Ti", "quadrupole_coupling_size_MHz": 14.9, "highest_NQR_line_MHz": 3.19}, "Ga": {"Vzz_1e21_V_per_m2": -4.51, "asymmetry": 0.98, "isotope": "69Ga", "quadrupole_coupling_size_MHz": 18.6, "highest_NQR_line_MHz": 10.7}}}, "ground_state": {"method": "r²SCAN", "program": "dft", "energy_above_hull_meV_per_atom": 130, "magnetic_order": "none"}, "notes_on_the_results": {"notes": ["By Löwdin's projections, Ga's p orbital along the axis of Vzz holds 0.90 electrons, and the two across it 0.81 each on average. These counts move charge from anions to cations, so they compare only between sites with like neighbours, and to about 0.03 electron. In our tests an imbalance of under 0.2 electron followed the gradient poorly.", "At Ti1 and Ti2, a coarser mesh of k-points may change the gradient by up to a quarter, or by 0.04 × 10²¹ V/m² where it is small.", "Where the asymmetry is near 1, Vzz's sign and axis say little."]}, "run_times": {"this_property": ["r²SCAN single point with electric field gradients, 2 runs (14 atoms): 5 s (539 k-points) and 8 s (1,050 k-points) on 16 vCPUs (AMD EPYC).", "r²SCAN single point (14 atoms, 539 k-points): 7 s on 16 vCPUs (AMD EPYC).", "Together these used 5.3 vCPU-minutes."]}}